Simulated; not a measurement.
{"formula": "Ca3TeO6", "space_group": "P2_1/c", "property": "point defect", "of": {"defect": "C on O's site", "site": ["O", "4e", 0.26, 0.7258, 0.43]}, "method": {"name": "HSE06 supercell at one k-point, with the atoms held where r²SCAN left them after a search in PBEsol, and corrected for its size", "program": "VASP 6.6.1, with our DFT code for the band gap and the permittivities, and pydefect 0.10.1 for the correction", "known_error": "Only two deep acceptors' levels were checked, which were 0.06 and 0.13 eV deeper than measured."}, "notes": ["VASP then ran HSE06 on seven of the defect's structures and on the perfect cell, with the atoms held. Those are the states that were stable in r²SCAN or might become so, and the hybrid hasn't tested any other charge. The valence-band top is the perfect cell's highest level, moved by r²SCAN's step from its k-point to the true top, and the gap of 5.5 eV is HSE06's by our DFT code. These values leave out spin–orbit coupling, which hardly changes the ground state's gap.", "The remaining notes are on the crystal's structure and ground state.", "The gap in r²SCAN is typically 20 to 30% too narrow, by our tests."], "caution": "Some of these results are doubtful; see the notes after them.", "values": {"host_band_gap_eV": 5.45, "stable_charges": null, "transition_levels": [{"charges": "+4/+2", "above_valence_band_eV": 2.49, "below_conduction_band_eV": 2.96}, {"charges": "+2/-1", "above_valence_band_eV": null, "below_conduction_band_eV": null}, {"charges": "-1/-2", "above_valence_band_eV": 4.44, "below_conduction_band_eV": 1.01}]}, "structure": {"cell": {"a": 5.566, "b": 5.812, "c": 9.742, "beta": 124.55}, "sites": [["Ca", "2a", 0, 0, 0], ["Ca", "4e", 0.2288, 0.0549, 0.745], ["Te", "2d", 0.5, 0, 0.5], ["O", "4e", 0.1689, 0.1784, 0.4505], ["O", "4e", 0.26, 0.7258, 0.43], ["O", "4e", 0.3885, 0.0542, 0.2752]], "relaxed_in": "r²SCAN", "starting_structure": "a calculated one from the Materials Project"}, "ground_state": {"method": "r²SCAN", "program": "our DFT code", "energy_above_hull_meV_per_atom": 0, "magnetic_order": "none"}, "notes_on_the_results": {"notes": ["Charges from +4 to −2 were calculated, in a supercell of 80 atoms whose images lie 11.1 Å apart. There, at one mean-value k-point, away from Γ, VASP relaxed 26 defect structures with PBEsol, and then, with r²SCAN, the best at each charge that the defect held. A relaxation stops, often at its first step in the second functional, once it is predicted to gain under 4 meV more in the first or 8 meV in the second, and that gain is counted. One that runs out of steps may have up to 50 meV left. The size correction (after Kumagai and Oba) uses a static permittivity of 11.5 to 17.8 by axis. Of three sites it is on the one that is lowest at a charge of −2, by 0.12 and 0.13 eV in PBEsol. Its other charges were started only there, and on another site its levels may differ.", "The study in r²SCAN has these doubts. The closed shell at a charge of 0 came out unstable beside a stable open one, from whose structure it wasn't started. So a lower form or spin of it may have been missed, and its energy and levels aren't settled. The hybrid ran only on its structures, so a level beside a charge of 0 isn't settled here either.", "As the Fermi level rises through the gap, the defect's charge seems to go from +4 to +2, then −1, then −2. (+4/+2) lies 2.49 eV above the valence-band top and 2.96 eV below the conduction-band bottom. It takes more than one electron at once, but there the charge +3 lies 0.09 eV higher, so near that a negative U isn't shown. (+2/−1) isn't settled, and came out 3.42 eV above the valence-band top and 2.03 eV below the conduction-band bottom. It takes more than one electron at once (negative U), and there the charge +1 lies 0.09 eV higher and 0 lies 0.93 eV higher. (−1/−2) lies 4.44 eV above the valence-band top and 1.01 eV below the conduction-band bottom.", "Counting from the valence-band top, the study from r²SCAN's energies, in the same gap, has (+4/+2) at 2.48 eV; (+2/−1) at 3.15 eV; (−1/−2) at 4.45 eV. Not all of that study's levels are settled.", "At a charge of −2, it has 1 Te at 1.95 Å and 4 Ca at 2.30 to 2.61 Å, where O had 1 Te at 1.94 Å and 3 Ca at 2.32 to 2.58 Å. At a charge of −1, with one unpaired electron and 73% of the atoms' spin on one C, it has 1 Te at 2.00 Å and 4 Ca at 2.37 to 2.71 Å, where O had 1 Te at 1.94 Å and 3 Ca at 2.32 to 2.58 Å. At a charge of +2, it has 3 O at 1.29 Å, where O had 1 Te at 1.94 Å and 3 Ca at 2.32 to 2.58 Å (of which 3 Ca are now 2.99 to 4.61 Å away and 1 Te is now 2.54 Å away), and lies 2.1 Å off the site, and one O atom has moved 1.6 Å towards the defect's site. At a charge of +4, it has 3 O at 1.27 to 1.34 Å, where O had 1 Te at 1.94 Å and 3 Ca at 2.32 to 2.58 Å (of which 3 Ca are now 2.89 to 4.60 Å away and 1 Te is now 2.89 Å away), and lies 2.1 Å off the site, and one O atom has moved 1.1 Å off its site.", "At a charge of +1, HSE06 leaves a force of 1.2 eV/Å, net of any in the perfect cell, on an atom of a localised state that misses being stable by 0.09 eV, so that state might gain up to some tenths of an eV by relaxing.", "No charge more positive than +4 was calculated, though it may reach one, so a level may be missing. At a charge of +2 and +4 it has moved so far that it is really an interstitial beside a vacancy. Only the nearest neighbours are listed, so longer bonds may be left out.", "In the study in r²SCAN, the last electron at a charge of −2 is bound hardly more deeply, if at all, than one that traps itself in the perfect crystal, which gains 1.00 eV with its self-interaction avoided. So it may belong or pass to the host, and that charge may not be stable. HSE06 often makes so wide a gap too narrow, by a few tenths of an eV or, in the widest, by over 2 eV, so levels may lie further from one edge or both than is given, and one just inside the true gap may be missed.", "Another form of this crystal is 2 meV per atom lower, so this one may be unstable to a distortion that this supercell can't hold."]}, "run_times": {"this_property": ["Our DFT code, r²SCAN single point (20 atoms, 36 k-points): 16 s on 4 vCPUs (AMD EPYC).", "Our DFT code, HSE06 single point with band energies (20 atoms, 24 k-points, bands at 5 k-points): 96 s on 16 vCPUs (AMD EPYC).", "Our DFT code, r²SCAN single point with band energies (20 atoms, 72 k-points, bands at 4 k-points): 18 s on 4 vCPUs (AMD EPYC).", "Our DFT code, r²SCAN DFPT Γ-point phonons, permittivity and Born charges with their ground state (20 atoms, 36 k-points, further k-points of its own for the field's response): 42 s on 16 vCPUs (AMD EPYC).", "pydefect, finite-size charge corrections, 34 runs: 1 to 3 s each on 4 vCPUs, summing to 79 s.", "Its runs, timed or not, include those on the perfect crystal, and the semilocal search for the defect's structures."]}}